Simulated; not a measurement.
{"formula": "KLaCdO3", "space_group": "P2_1/m", "property": "relaxed structure and formation energy", "method": {"name": "r²SCAN", "program": "dft", "known_error": "On oxides and halides in our tests, it missed measured formation enthalpies by 0.07 eV per atom and volumes by 1% on average. Its competing phases and elements may have used any of our builds. Put on one zero, their energies agreed within 0.13 meV per atom in nine of ten, but about one magnetic run in fifty ended in another state."}, "notes": ["A learned potential took the relaxation's first steps, and DFT finished it. No distortion of lower symmetry was looked for, except any that an order of spins or orbitals brings, so the crystal may be unstable against one.", "The hull is built from a list of measured and predicted phases of these elements, in the same method. Most of those were relaxed by a learned potential and then loosely by DFT, which in a few left the potential's cell as it was.", "A label such as O1 counts that element's sites, in the structure's order.", "The formation energy is relative to bcc K, double hcp La, hcp Cd and O₂ molecules.", "Our list of phases has no other structure of this formula, so none was compared.", "The gap in r²SCAN is typically 20 to 30% too narrow, by our tests."], "structure": {"cell": {"a": 6.272, "b": 3.611, "c": 8.519, "beta": 91.3}, "sites": [["K", "2e", 0.0782, 0.25, 0.1668], ["La", "2e", 0.4213, 0.25, 0.8125], ["Cd", "2e", 0.7684, 0.25, 0.5058], ["O", "2e", 0.1018, 0.25, 0.6418], ["O", "2e", 0.4261, 0.25, 0.3473], ["O", "2e", 0.6946, 0.25, 0.0228]], "relaxed_in": "r²SCAN", "before_relaxation": {"source": "a calculated one from the Alexandria database", "space_group": "P2_1/m", "cell": {"a": 6.341, "b": 3.658, "c": 8.595, "beta": 91.88}, "sites": [["K", "2e", 0.0785, 0.25, 0.1677], ["La", "2e", 0.4213, 0.25, 0.8144], ["Cd", "2e", 0.7669, 0.25, 0.5038], ["O", "2e", 0.1017, 0.25, 0.6438], ["O", "2e", 0.4317, 0.25, 0.3427], ["O", "2e", 0.6922, 0.25, 0.0235]]}}, "values": {"formation_energy_eV_per_atom": -2.275, "energy_above_hull_meV_per_atom": 54, "cohesive_energy_eV_per_atom": 4.67, "band_gap_eV": 2.83, "gap_is_direct": false, "least_direct_gap_eV": 3.0, "density_g_per_cm3": 5.83, "volume_Å3_per_atom": 16.08, "magnetic_order": "none", "dimensions_of_bonding": 3, "is_polar": false, "nearest_neighbours_Å": {"Cd–O": 2.36, "La–O": 2.41, "K–O": 2.64}, "neighbours": {"K": "6 O at 2.64 to 2.83 Å [KO₆ octahedron, angles 79 to 101°]", "La": "6 O (2 at 2.41, 2 at 2.45 and 2 at 2.47 Å) [LaO₆ octahedron, angles 78 to 97°]", "Cd": "6 O at 2.36 to 2.53 Å [CdO₆ octahedron, angles 81 to 101°]", "O1": "3 Cd (2 at 2.36 and 1 at 2.37 Å), 1 La at 2.45 Å and 2 K at 2.70 Å", "O2": "2 La at 2.47 Å, 3 Cd (1 at 2.51 and 2 at 2.53 Å) and 1 K at 2.64 Å", "O3": "3 La (2 at 2.41 and 1 at 2.45 Å) and 3 K (1 at 2.68 and 2 at 2.83 Å)"}, "shortest_distances_of_other_pairs_Å": {"Cd–Cd": 3.42, "La–Cd": 3.44, "K–Cd": 3.44, "K–K": 3.49, "La–La": 3.61, "K–La": 3.62}, "lowest_mixture_of_other_formulas": [{"formula": "KLaO2", "space_group": "R-3m", "share_of_atoms": 0.667, "formation_energy_eV_per_atom": -2.865, "structure_is_from": "the Materials Project"}, {"formula": "CdO", "space_group": "Fm-3m", "share_of_atoms": 0.333, "formation_energy_eV_per_atom": -1.257, "structure_is_from": "the Materials Project"}], "energy_above_that_mixture_meV_per_atom": 54}, "notes_on_the_results": {"notes": ["Through its 6 O, La shares edges with 4 La and 3 Cd, and corners with 3 Cd. Through its 6 O, Cd shares edges with 3 La and 6 Cd, and corners with 3 La. That count leaves out K.", "No moments survive from a start with parallel spins.", "The band gap is indirect, from the zone-boundary point k = (0.5, 0.5, −0.5) to Γ. The least direct gap lies at Γ. Here k is in the reciprocal axes of the conventional cell."]}, "run_times": {"relaxation_and_ground_state": ["The learned potential PET-MAD, first guess at the structure, which DFT may not use (12 atoms): 11 s on 4 vCPUs (AMD EPYC).", "r²SCAN single point, 2 runs (12 atoms): 18 s (48 k-points, spin-polarised) and 36 s (180 k-points) on 4 vCPUs (Intel Xeon).", "r²SCAN relaxation (12 atoms, 48 k-points, 6 steps): 32 s on 4 vCPUs (Intel Xeon).", "r²SCAN single point with band energies (12 atoms, 48 k-points, bands at 117 k-points): 7 s on 16 vCPUs (Intel Xeon).", "r²SCAN single point with band energies, 2 runs (12 atoms, 48 k-points): 18 s (bands at 34 k-points) and 20 s (bands at 15 k-points) on 4 vCPUs (Intel Xeon).", "Together these used 11 vCPU-minutes."]}}